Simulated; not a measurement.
{"fragment": "B", "formula": "B", "face": "NiSi₂(111)", "about": "Part of a survey of atoms and small clusters of C, B, Si and P, some with N or O, which a precursor or co-reactant might leave in the thermal atomic layer deposition of NiSi2 on itself. The slab was cut from the crystal at rev-vdW-DF2's lattice (a = 5.437 Å), and is 10.9 Å thick, with its lowest 50% of atoms held and Si outermost. In rev-vdW-DF2 it had the lowest surface energy of 18 endings of 9 low-index faces that aren't polar, each in its smallest cell, at chemical potentials midway between those of the film's equilibria with its two neighbouring solids. In rev-vdW-DF2's tests of this slab with Cl, CO and an adatom, a finer k-mesh than the energies' moved an energy of adsorption by up to 0.02 eV (2.5%), a wider cell (where the site was the same) by 0.009 eV (1.1%), and more held layers by 0.01 eV (1.2%), where the percentages are of those energies' mean size.", "method": "Plane-wave PAW DFT. rev-vdW-DF2 made the structures and vibrations, from starts that learned potentials proposed, and r²SCAN+rVV10, optB88-vdW and RPBE are single points on those structures. optB88-vdW is close kin to rev-vdW-DF2, so their agreement shows little, and RPBE has no dispersion, so it binds large fragments too weakly. A star marks what is adsorbed. Each fragment is alone in its cell on a clean face, where a film that grows is crowded and rough. Energies are electronic, with no zero-point energy unless they say so. The slab is Ni36Si72, with its lowest 54 atoms held, in a cell of 1.15 nm² by 25 Å, with a dipole correction. Its k-mesh is 2×2 shifted for structures and 3×3 shifted for energies, which are extrapolated from a Gaussian smearing of 0.2 eV. Each energy had a search for lower electronic states. rev-vdW-DF2's also tested for a magnet, and the other methods have spin only where it found one. Free molecules and solids were relaxed in rev-vdW-DF2 too, in cells and meshes of their own, and each method has one cutoff for them and the slab. Atoms count as bonded within 1.22 times the sum of their covalent radii plus 0.1 Å, and hollows of different stacking aren't told apart. Wavenumbers are with the slab held still, so by the reduced mass the stretch of a bond to one of its atoms is too low, by up to about half where that atom is much the lighter.", "search": "The learned potential PET-MAD relaxed 32 starts, which were made by docking it at random sites. Another learned potential relaxed 48 more starts. DFT relaxed 2 of the proposed structures.", "known_errors": ["Against 9 binding energies of H, O and small molecules on Ru, Rh and Ir, derived from measurements, the mean absolute error was 0.33 eV (29% of the mean size) in rev-vdW-DF2, 0.49 (43%) in r²SCAN+rVV10, 0.33 (29%) in optB88-vdW and 0.29 (25%) in RPBE. In rev-vdW-DF2, all of them were too strong. RPBE's error is mostly that of NH₃ and two alkanes, which it binds too weakly or not at all. In rev-vdW-DF2, 7 differences between them of over 0.2 eV (0.61 on average) were 25% off, and 100% had the right sign. So rev-vdW-DF2 missed our pass mark (0.2 eV and 25%, with differences under 50% off and 85% right in sign). Trends between faces are barely tested. No measured case had a halogen, a precursor or a large ligand, or was on Mo or a compound.", "No measured case had B, Si, P, a bare cluster or a C–C scission, and the error in an energy of formation grows with each atom.", "A random 75 early fragments were searched again, about three times as hard and from another seed. In rev-vdW-DF2 that found a state over 0.1 eV lower (3% of a mean formation energy) in 6 of them, by at most 0.8 eV. The larger ones among them had had about 50 to 65 starts on PET-MAD, where later ones have 112."], "formation_energy_eV": {"reaction": "BH3(g) → B* + 1.5 H2(g)", "rev-vdW-DF2": 0.53, "r²SCAN+rVV10": 0.76, "optB88-vdW": 0.56, "RPBE": 0.64, "range": "0.23 eV, 37% of their mean size (0.23 eV without RPBE)", "signs": "agree"}, "in_rev-vdW-DF2": {"bonded": "B to 1 Ni and 3 Si", "bonds_to_the_slab_Å": {"B1–Ni(s)": [2.06], "B1–Si(s)": [2.07, 2.07, 2.08]}, "bader_charge_e": -0.91, "work_function_eV": {"clean": 4.74, "with_it": 4.97}, "d_band_centre_of_the_bonded_atoms_when_clean_eV": -2.67, "largest_move_of_a_slab_atom_Å": 0.48, "wavenumbers_cm-1": "471 475 503", "poses_and_their_eV_above_it_on_the_structures_mesh": [["B to 1 Ni and 3 Si", 0.0], ["B to 1 Ni and 2 Si", 0.3]], "structure_Å": "B1 0.00 0.00 0.85; Ni(s) 0.00 0.00 -1.20; Si(s) 1.70 -0.98 0.19; Si(s) 0.00 1.96 0.19; Si(s) -1.70 -0.98 0.19"}, "run_times": ["a search for a fragment's poses with the learned potential PET-MAD (109 atoms): 88 s on 16 vCPUs (Intel Xeon).", "relaxations with a learned potential, and not DFT (109 atoms): 4 s on one shared H100.", "rev-vdW-DF2 relaxation of a slab, 3 runs (108 to 109 atoms): 33 to 53 s each on 16 vCPUs (AMD EPYC).", "rev-vdW-DF2 single point on a slab, with a search for lower electronic states, 3 runs (108 to 109 atoms): 17 to 624 s each on 16 vCPUs (AMD EPYC, Intel Xeon).", "r²SCAN+rVV10 single point on a slab, with a search for lower electronic states, 2 runs (108 to 109 atoms): 141 to 282 s each on 16 vCPUs (AMD EPYC, Intel Xeon).", "optB88-vdW single point on a slab, with a search for lower electronic states, 2 runs (108 to 109 atoms): 29 to 63 s each on 16 vCPUs (AMD EPYC).", "RPBE single point on a slab, with a search for lower electronic states, 2 runs (108 to 109 atoms): 36 to 62 s each on 16 vCPUs (AMD EPYC, Intel Xeon).", "rev-vdW-DF2 force constants of an adsorbate by finite differences in the DFT code (109 atoms): 83 s on 16 vCPUs (AMD EPYC)."]}